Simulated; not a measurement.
{"formula": "LaYTi2O6", "space_group": "Pmc2_1", "property": "band gap and magnetic moments under pressure", "method": {"name": "r²SCAN+U (U = 1.4 eV on Ti), from cells of slightly less and more volume with the shape and atoms relaxed, at 0 K", "program": "dft", "known_error": "In our tests of r²SCAN on nine mostly stiff crystals without moments, the gap's dE/d ln V was on average 1.0 eV from the measured one and its dE/dP 7 meV per GPa, though a soft crystal's error per GPa can be many times that, and those tests say nothing of a magnet's slopes."}, "notes": ["The remaining notes are on the crystal's structure and ground state.", "r²SCAN+U can choose the wrong magnetic order, or give one to a crystal that really has none.", "A U can give moments to a compound with one d electron that really has none, as it does the metal SrVO₃, and VO₂, whose ions really pair."], "values": {"gap_slope_with_pressure_meV_per_GPa": -13.3, "gap_slope_with_log_volume_eV": 2.35, "least_direct_gap_slope_with_log_volume_eV": 2.53, "log_moment_slope_with_log_volume": 0.25, "hydrostatic_bulk_modulus_GPa": 177}, "structure": {"cell": {"a": 7.805, "b": 5.46, "c": 5.706}, "sites": [["La", "2a", 0, 0.2354, 0], ["Y", "2b", 0.5, 0.2672, 0.1335], ["Ti", "4c", 0.2578, 0.2468, 0.5612], ["O", "2a", 0, 0.3364, 0.5762], ["O", "2b", 0.5, 0.1271, 0.5197], ["O", "4c", 0.2109, 0.055, 0.2524], ["O", "4c", 0.3115, 0.4508, 0.8683]], "relaxed_in": "r²SCAN+U (U = 1.4 eV on Ti)", "starting_structure": "a calculated one from the Materials Project"}, "ground_state": {"method": "r²SCAN+U", "program": "dft", "energy_above_hull_meV_per_atom": 12, "band_gap_eV": 1.23, "magnetic_order": "antiferromagnetic"}, "notes_on_the_results": {"notes": ["With 2% less and more volume (steps of 0.02 in ln V), and the shape and atoms relaxed, in the same magnetic order, the pressure changes by +3.72 and −3.37 GPa, which is a bulk modulus of 177 GPa. Each 1% of volume changes a by 0.39%, b by 0.29% and c by 0.32%.", "The r²SCAN+U gap changes by −47 meV when squeezed and by +47 meV when stretched, so dE/d ln V is 2.35 eV and dE/dP is −13.3 meV per GPa.", "The least direct gap changes by −49 meV when squeezed and by +52 meV when stretched, so its dE/d ln V is 2.53 eV and its dE/dP is −14.2 meV per GPa.", "The integral of the spin density's size, which is 0.20 μB per atom, changes by −0.50% when squeezed and by +0.49% when stretched, so d ln m/d ln V is 0.25."]}, "run_times": {"this_property": ["r²SCAN+U relaxation in a fixed cell, 8 runs (40 atoms, 100 k-points, spin-polarised): from 69 s (3 steps) to 2.4 min (5 steps) on 16 vCPUs, summing to 15 min.", "r²SCAN+U single point with band energies, 3 runs (40 atoms, 100 k-points, bands at 34 k-points, spin-polarised): 51 to 77 s each on 16 vCPUs (AMD EPYC), summing to 3.3 min.", "Together these used 4.9 vCPU-hours."]}}